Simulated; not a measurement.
{"series": "Core levels after a step on bare W(110): first L is adsorbed alone; and in this step it breaks at its C–H bond", "what_changes": "the ligand L", "about": "These values are gathered from the members' own records, and the series may have further members that aren't given here. A pair of members is compared in the methods that have both. The methods disagree on it if two put it in opposite orders, each by more than any stated margin, and it's otherwise too close to tell if one is within that margin. Signs are counted likewise. A percentage is null where the mean size is within the margin. Agreement between methods doesn't show that they're right.", "quantities": [{"quantity": "C 1s binding energy from the Fermi level, in eV", "methods_and_checks": ["Plane-wave PAW DFT in VASP 6.6.1, as the difference of total energies with and without a core hole, corrected on a surface for the hole's periodic images. Each functional takes the same structure, which r²SCAN+rVV10 in our DFT code relaxed, mostly from a learned potential's proposal. Each element's binding energies are tied to one measured line, so the functionals' agreement on their size shows little, and it's their changes between members that test them. The runs have a frozen core, and on our test molecules r²SCAN's 2p shifts of Al, Si, P and S were on average 6 to 7% larger than all-electron PySCF's, by up to 0.6 eV, and some metals' were off by as large a share or more. A small shift whose initial- and final-state parts nearly cancel can be off by a larger one. A member with unlike atoms of an element gives the sort that its note names. Unless the quantity names an element, that atom can be of another element from one member to the next, as the one that binds comes first. Outside metals each face has its own zero, its vacuum level, so a change of binding energy between faces includes that of their potentials, and spectra wouldn't show it as it stands. Members can differ in their site and coverage, and their own records have the known errors."], "members": [{"member": "Cp", "note": "1s of C in C5H4, bonded to 2 C, and to 2 W of the surface; its sort is unchecked against measurements", "r²SCAN": 284.03, "RPBE": 284.06, "PBEsol": 284.23}, {"member": "Et", "note": "1s of C in C2H4, bonded to 2 H and C, and to 3 W of the surface; its sort is unchecked against measurements", "r²SCAN": 284.58, "RPBE": 284.66, "PBEsol": 284.75}, {"member": "Me", "note": "1s of C in CH2, bonded to 2 H, and to 3 W of the surface; its sort is unchecked against measurements", "r²SCAN": 283.55, "RPBE": 283.64, "PBEsol": 283.77}, {"member": "NMe₂", "note": "1s of C in C2H5N, bonded to 2 H and N, and to 2 W of the surface; its sort is unchecked against measurements", "r²SCAN": 285.1, "RPBE": 285.16, "PBEsol": 285.24}], "agreement": {"margin": 0.1, "all methods": {"on_each_member's_sign": {"agree": 4, "disagree": 0}, "on_each_pair's_order": {"agree": 6, "disagree": 0}}, "RPBE against r²SCAN": {"on_each_member's_sign": {"agree": 4, "disagree": 0}, "on_each_pair's_order": {"agree": 6, "disagree": 0}, "mean_difference": 0.065, "mean_absolute_difference_as_percent_of_the_mean_size": 0.0, "mean_absolute_difference_in_changes_between_members_as_percent_of_their_mean_size": 3.8}, "PBEsol against r²SCAN": {"on_each_member's_sign": {"agree": 4, "disagree": 0}, "on_each_pair's_order": {"agree": 6, "disagree": 0}, "mean_difference": 0.183, "mean_absolute_difference_as_percent_of_the_mean_size": 0.1, "mean_absolute_difference_in_changes_between_members_as_percent_of_their_mean_size": 5.2}}}, {"quantity": "shift from the substrate's own line, of a surface atom that the species has changed, in eV", "methods_and_checks": ["Plane-wave PAW DFT in VASP 6.6.1, as the difference of total energies with and without a core hole, corrected on a surface for the hole's periodic images. Each functional takes the same structure, which r²SCAN+rVV10 in our DFT code relaxed, mostly from a learned potential's proposal. Each element's binding energies are tied to one measured line, so the functionals' agreement on their size shows little, and it's their changes between members that test them. The runs have a frozen core, and on our test molecules r²SCAN's 2p shifts of Al, Si, P and S were on average 6 to 7% larger than all-electron PySCF's, by up to 0.6 eV, and some metals' were off by as large a share or more. A small shift whose initial- and final-state parts nearly cancel can be off by a larger one. A member with unlike atoms of an element gives the sort that its note names. Unless the quantity names an element, that atom can be of another element from one member to the next, as the one that binds comes first. Outside metals each face has its own zero, its vacuum level, so a change of binding energy between faces includes that of their potentials, and spectra wouldn't show it as it stands. Members can differ in their site and coverage, and their own records have the known errors."], "members": [{"member": "Cp", "note": "4f7/2 of surface W bonded to H and 10 W, and to C of the species; its sort is unchecked against measurements", "r²SCAN": -0.23, "RPBE": -0.22, "PBEsol": -0.21}, {"member": "Et", "note": "4f7/2 of surface W bonded to H and 10 W, and to 2 C of the species; its sort is unchecked against measurements", "r²SCAN": 0.0, "RPBE": 0.0, "PBEsol": -0.01}, {"member": "Me", "note": "4f7/2 of surface W bonded to 10 W, and to C of the species; its sort is unchecked against measurements", "r²SCAN": -0.13, "RPBE": -0.15, "PBEsol": -0.14}, {"member": "NMe₂", "note": "4f7/2 of surface W bonded to 10 W, and to N of the species; its sort is unchecked against measurements", "r²SCAN": -0.11, "RPBE": -0.11, "PBEsol": -0.1}], "agreement": {"margin": 0.1, "all methods": {"on_each_member's_sign": {"agree": 2, "disagree": 0, "too_close_to_tell": 2}, "on_each_pair's_order": {"agree": 3, "disagree": 0, "too_close_to_tell": 3}}, "RPBE against r²SCAN": {"on_each_member's_sign": {"agree": 3, "disagree": 0, "too_close_to_tell": 1}, "on_each_pair's_order": {"agree": 4, "disagree": 0, "too_close_to_tell": 2}, "mean_difference": -0.0025, "mean_absolute_difference_as_percent_of_the_mean_size": 6.4, "mean_absolute_difference_in_changes_between_members_as_percent_of_their_mean_size": 12.7}, "PBEsol against r²SCAN": {"on_each_member's_sign": {"agree": 2, "disagree": 0, "too_close_to_tell": 2}, "on_each_pair's_order": {"agree": 3, "disagree": 0, "too_close_to_tell": 3}, "mean_difference": 0.0025, "mean_absolute_difference_as_percent_of_the_mean_size": 10.6, "mean_absolute_difference_in_changes_between_members_as_percent_of_their_mean_size": 15.5}}}]}